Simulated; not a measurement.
{"formula": "Ti5Pt2C3", "space_group": "R-3m", "property": "plasma frequency and Fermi velocity", "method": {"name": "r²SCAN", "program": "The DFT code and BoltzTraP2 26.3.1", "known_error": "In our tests on 28 metals, its plasma frequencies missed the measured ones by 13% in the median and were mostly too high, most of all in the magnets Fe and FeSn, at 1.7 and 2.6 times the measured."}, "notes": ["BoltzTraP2 interpolated the bands from 450 irreducible k-points. The sums over the Fermi surface are at 300 K, without spin–orbit coupling. The plasma frequency is Drude's, unscreened. All electrons are taken to have one mean free path λ, which isn't calculated. Correlations that make electrons heavier are left out."], "values": {"plasma_frequency_eV": 3.88, "rms_fermi_velocity_1e5_m_per_s": 3.27, "resistivity_times_mean_free_path_1e-16_ohm_m2": 11.6, "lowest_plasma_frequency_eV": 3.04, "highest_plasma_frequency_eV": 4.24, "resistivity_times_mean_free_path_along_best_axis_1e-16_ohm_m2": 9.85, "resistivity_times_mean_free_path_along_worst_axis_1e-16_ohm_m2": 17.9}, "structure": {"cell": {"a": 3.027, "c": 47.284}, "sites": [["Ti", "3a", 0, 0, 0], ["Ti", "6c", 0, 0, 0.1921], ["Ti", "6c", 0, 0, 0.282], ["Pt", "6c", 0, 0, 0.0965], ["C", "3b", 0, 0, 0.5], ["C", "6c", 0, 0, 0.3608]], "relaxed_in": "r²SCAN", "starting_structure": "a calculated one, made by putting other elements into a structure from the Materials Project or the Crystallography Open Database and relaxing it with the learned potential PET-OMat"}, "ground_state": {"method": "r²SCAN", "program": "dft", "energy_above_hull_meV_per_atom": 59, "magnetic_order": "none"}, "notes_on_the_results": {"notes": ["The plasma frequency is 4.24 eV in the ab plane and 3.04 along c, with a root mean square of 3.88. On their own k-mesh, these sums have 0.67 states per eV and atom at the Fermi level.", "The resistivity times λ is 9.85 × 10⁻¹⁶ Ω m² in the ab plane and 17.9 along c, with a harmonic mean of 11.6."]}, "run_times": {"this_property": ["r²SCAN single point with band energies (10 atoms, 338 k-points, bands at 65 k-points): 12 s on 4 vCPUs (AMD EPYC).", "r²SCAN single point with band energies, 4 runs (10 atoms, 338 k-points): from 9 s (bands at 196 k-points) to 15 s (bands at 450 k-points) on 16 vCPUs (AMD EPYC), summing to 50 s.", "BoltzTraP2, band interpolation and Boltzmann transport, 3 runs (10 atoms, 5 bands): from 4 s (65 irreducible k-points) to 4 s (450 irreducible k-points) on 4 vCPUs (Intel Xeon), summing to 12 s.", "Together these used 15 vCPU-minutes."]}}